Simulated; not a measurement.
{"formula": "NaBa4Sb3O12", "space_group": "Im-3m", "property": "surface energy and band edges", "of": {"face": "(2 1 1)", "termination": "O (out of 4 O), with half a plane of Ba2Sb2 at 0.77 Å, O at 0.92 Å, 3 O (out of 4 O) at 1.59 Å and NaBa2SbO2 at 2.47 Å beneath it as cut"}, "method": {"name": "r²SCAN on a slab", "program": "dft"}, "notes": ["The cut isn't flat, but goes round some atoms.", "The cut breaks 26.1 Ba–O (2.93 to 2.94 Å), 4.7 Na–O (2.26 Å) and 4.7 Sb–O (2.08 Å) bonds per nm², for the two new faces together.", "The slab is bare and stoichiometric. A learned potential (PET-OMat) chose its cut and starting positions, from which r²SCAN relaxed it, with its middle held.", "The values leave out spin–orbit coupling.", "The remaining notes are on the crystal's structure and ground state.", "The gap in r²SCAN is typically 20 to 30% too narrow, by our tests."], "caution": "Some of these results are doubtful; see the notes after them.", "structure": {"cell": {"a": 8.3}, "sites": [["Na", "2a", 0, 0, 0], ["Ba", "8c", 0.25, 0.25, 0.25], ["Sb", "6b", 0, 0.5, 0.5], ["O", "12d", 0.25, 0, 0.5], ["O", "12e", 0.2724, 0, 0]], "relaxed_in": "r²SCAN", "starting_structure": "a measured one from the Crystallography Open Database", "slab": {"atoms": 100, "thickness_A": 16.9, "surface_cell": {"a": 7.19, "b": 11.74, "gamma": 90.0}}}, "values": {"surface_energy_J_per_m2": null, "ionisation_energy_eV": null, "electron_affinity_eV": null}, "ground_state": {"method": "r²SCAN", "program": "dft", "energy_above_hull_meV_per_atom": 0, "magnetic_order": "none"}, "notes_on_the_results": {"notes": ["More than 3.5 Å below the face, neighbouring atoms move 0.5 Å against each other as the slab relaxes, so it may no longer be a piece of this crystal. So its figures are unreliable, and none is given as a value."], "on_the_method": {"known_error": "None applies, since it gives no value."}}, "run_times": {"this_property": ["The learned potential PET-OMat, first guess at the structure, which DFT may not use (20 atoms): 10 s on 4 vCPUs (AMD EPYC).", "The learned potential PET-OMat, screening and relaxations of candidate slabs, 4 runs (at most 128 atoms): from 56 s (1 face) to 6.2 min (8 faces) on 16 vCPUs, summing to 11 min.", "r²SCAN relaxation in a fixed cell, 7 runs (cell with vacuum): from 30 s (60 atoms, 4 k-points, 8 steps) to 6.5 min (120 atoms, 15 k-points, 6 steps) on 16 vCPUs (AMD EPYC), summing to 17 min.", "r²SCAN single point, 18 runs: from 22 s (60 atoms, 9 k-points, cell with vacuum) to 8.3 min (120 atoms, 28 k-points, cell with vacuum) on 16 vCPUs (AMD EPYC), summing to 40 min.", "r²SCAN single point, 5 runs: from 8 s (20 atoms, 54 k-points) to 46 s (60 atoms, 4 k-points, cell with vacuum) on 4 vCPUs (AMD EPYC), summing to 1.9 min.", "r²SCAN single point with band energies, 3 runs (cell with vacuum): from 1.8 min (100 atoms, 9 k-points, bands at 16 k-points) to 8.9 min (120 atoms, 28 k-points, bands at 15 k-points) on 16 vCPUs (AMD EPYC), summing to 13 min.", "r²SCAN single point with band energies, 2 runs (20 atoms, bands at 1 k-point): 6 s (3×3×3 k-mesh) and 8 s (32 k-points) on 4 vCPUs (AMD EPYC).", "HSE06 single point (20 atoms, 32 k-points): 21 s on 16 vCPUs (AMD EPYC).", "HSE06 single point, 2 runs (cell with vacuum): 49 s (60 atoms, 4 k-points) and 9.9 min (80 atoms, 9 k-points) on 16 vCPUs (AMD EPYC).", "Together these used 25 vCPU-hours.", "These runs were for 7 cuts of its faces together."]}}